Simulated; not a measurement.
{"material": "amorphous SiO₂/largely crystalline HfO₂ with an oxide layer of 75% Sr and 25% Ca", "family": "dipole layers between amorphous silica and largely crystalline hafnia", "design": {"dopant": "Sr", "codopant": "Ca", "share": 25}, "added_cations_1e14_per_cm2": {"Ca": 1.81, "Sr": 5.44}, "method": "Learned potentials made this structure. NEP89 quenched the two films, and PET-MAD relaxed them, and then, with every mass set to 25 u, melted the middle of the stack at 5000 K, held it at 3200 K for 4.5 ps, cooled it to 1400 K in 9 ps and then to 100 K, and relaxed it. r²SCAN at 500 eV (PAW, Γ point, dipole correction) then relaxed it for up to 12 steps, towards 0.12 eV/Å. Atoms tagged 0 stayed where the potentials put them, and those tagged 2 moved as one body. The undoped stacks' and crystalline oxides' values were calculated beforehand in the DFT code, with the same PAW files. A threshold shift is the vacuum step of a blank, which is the same stack with a layer of HfO₂, less this stack's.", "check_against_measurements": "This method missed its check: for six elements, differences between mean shifts were 0.32 V off, where 0.25 was allowed and predicting no change gives 0.44. That supports a large change's direction, and not its size. The other quantities are unchecked. No measured shift was compared for Ca. Measured with Sr alone, in other stacks: the most negative of five caps of unknown dose (Kirsch et al., Applied Physics Letters, 2008), whose shifts were 0.25 to 0.6 V in size (Sivasubramani et al., VLSI Symposium 2007).", "limits": "There is no silicon channel, gate metal or fixed charge, and the layer was put at the interface by hand. The potentials have no explicit long-range electrostatics. PET-MAD's energies favour large dipoles more than r²SCAN's do, so it probably exaggerates differences between layers. The slab's free faces can set its gap. The melt's height is fixed by an assumed volume for each oxide, which the added thickness mostly repeats.", "note": "This is one small glass. Its step scatters from glass to glass by 0.6 to 1.2 V, depending on the layer, so only the mean of many is a prediction. A state's shares are as the DFT code divides it among the atoms, and another division would give other shares.", "zero_of_the_shifts": "The blank only adds HfO₂ to HfO₂, which should shift nothing, yet its vacuum step lies 0.26 ± 0.05 V from that of the stack with no layer, for an unknown cause. So the zero of these shifts is unsure by about that much, and those from the blank were mostly more negative than the measured ones.", "threshold_shift_of_all_cells_V": {"mean": -1.085, "standard_error": 0.088, "cells": 127, "mean_from_the_stack_with_no_layer": -0.816}, "r2SCAN": {"vacuum_step_hafnia_less_silica_eV": -0.802, "slab_gap_eV": 4.158, "highest_filled_state_shares": {"Si": 0.0, "O": 0.95, "Hf": 0.04, "Sr": 0.01, "Ca": 0.0}, "lowest_empty_state_shares": {"Si": 0.0, "O": 0.41, "Hf": 0.58, "Sr": 0.0, "Ca": 0.0}, "threshold_shift_V": -0.824, "largest_force_left_eV_per_angstrom": 0.07, "dopants": {"Ca": {"effective_coordination_number": 4.71, "oxygen_bond_angstrom": 2.376, "share_of_its_oxygens_on_Si": 0.5, "share_of_its_oxygens_on_Hf": 0.5}, "Sr": {"effective_coordination_number": 5.98, "oxygen_bond_angstrom": 2.577, "share_of_its_oxygens_on_Si": 0.44, "share_of_its_oxygens_on_Hf": 0.59}}, "Si_O_Si_bridges": 44, "oxygens_on_one_Si": 8, "O_O_bonds": 0}, "structure_from_the_learned_potentials": {"cell_angstrom": [10.5, 10.5, 29.0], "elements": "Si Si O O Si O O Si O Si Si Si O O O O Si Si O O O O Si O O O O O Si O Si O O O O O Si O Si O Si O O O O O O O O O Si O Si Si Si Si O Si O O O O O Si Si O O O O O O Si O O O O O O Hf O O O O O Hf O O Hf O Hf O O Hf O O O Hf Hf O Hf Hf O O Hf O O O O Hf Hf O Hf Hf Hf O O O O Hf O O O O O O O Hf O Hf Hf O O Hf O O O O Hf Hf Hf O Hf O O Sr O O Sr Ca Ca O O Sr O O Sr O Sr Sr O", "tags": "1001111011100101110100101010010110101001110001111110100011100001001110101122122121122222211111211212222112122221212111122211111121222121212111221111111111111111", "positions_angstrom": [[1.692, 4.43, 13.08], [10.06, 7.42, 6.411], [2.42, 7.739, 7.549], [6.864, 0.674, 10.947], [0.675, 8.299, 11.449], [1.266, 4.394, 14.622], [3.71, 7.824, 9.8], [6.4, 3.985, 6.957], [6.248, 3.145, 10.374], [0.086, 10.173, 13.808], [7.597, 9.801, 13.692], [7.18, 6.887, 6.104], [9.618, 8.591, 7.462], [10.438, 9.026, 12.702], [2.889, 2.609, 8.473], [0.928, 9.295, 10.155], [1.194, 1.772, 12.073], [8.882, 3.788, 9.132], [6.654, 5.325, 6.014], [10.199, 2.219, 11.943], [2.307, 5.9, 5.753], [6.117, 7.909, 5.374], [5.336, 4.343, 11.044], [0.992, 3.598, 6.947], [3.977, 4.187, 10.173], [8.722, 7.001, 5.545], [5.69, 5.944, 10.703], [6.251, 1.048, 8.521], [8.091, 9.01, 7.827], [2.261, 2.946, 12.58], [3.432, 8.661, 8.399], [5.51, 4.008, 12.606], [0.832, 1.901, 17.195], [0.709, 1.144, 8.394], [2.97, 5.473, 13.027], [4.889, 4.062, 7.526], [9.704, 5.63, 11.541], [2.571, 5.163, 8.228], [4.986, 8.916, 5.999], [2.04, 7.793, 12.171], [1.555, 0.145, 9.431], [8.681, 5.551, 12.756], [0.806, 8.001, 5.506], [0.138, 6.085, 7.171], [6.625, 2.439, 6.376], [6.518, 0.488, 13.845], [8.418, 2.256, 9.477], [8.863, 4.887, 10.318], [1.911, 1.076, 10.743], [0.02, 3.524, 9.059], [4.948, 7.415, 10.786], [2.778, 10.134, 8.392], [7.209, 9.58, 10.749], [1.266, 2.675, 8.282], [3.678, 4.028, 8.593], [6.469, 0.862, 6.896], [5.962, 8.616, 10.492], [3.143, 7.101, 13.151], [7.779, 9.15, 12.194], [7.447, 4.266, 8.156], [7.717, 10.283, 6.84], [4.834, 8.659, 7.605], [3.55, 8.438, 5.312], [6.906, 1.802, 9.777], [1.484, 5.181, 7.002], [7.299, 7.582, 7.59], [1.253, 0.691, 13.347], [8.097, 9.441, 9.401], [7.534, 8.635, 14.819], [5.354, 0.035, 5.971], [4.564, 7.464, 12.383], [2.321, 7.546, 5.934], [3.196, 2.55, 18.213], [5.797, 2.84, 18.247], [3.56, 4.484, 23.637], [6.006, 7.978, 23.684], [7.492, 0.961, 20.04], [6.325, 6.226, 21.872], [7.442, 0.978, 22.152], [3.294, 1.184, 15.635], [3.605, 6.223, 21.676], [9.04, 0.225, 13.983], [2.3, 7.857, 20.034], [8.859, 9.726, 21.676], [7.443, 4.477, 22.158], [8.813, 7.978, 23.633], [3.559, 0.979, 23.628], [2.194, 7.975, 22.154], [6.001, 0.974, 23.677], [4.484, 2.804, 19.745], [4.824, 0.667, 19.46], [0.511, 9.706, 15.328], [9.865, 9.644, 19.52], [10.139, 1.229, 19.624], [8.807, 0.98, 23.629], [4.982, 4.597, 20.171], [1.344, 6.168, 19.047], [10.107, 6.226, 23.261], [6.066, 10.254, 17.314], [2.194, 4.477, 22.158], [4.859, 9.724, 23.256], [6.324, 2.728, 21.87], [1.079, 9.727, 21.874], [6.676, 4.087, 16.639], [3.403, 9.985, 17.477], [6.004, 4.473, 23.688], [1.04, 9.709, 18.361], [8.853, 2.731, 21.676], [4.856, 6.225, 23.264], [2.191, 0.978, 22.157], [3.604, 2.734, 21.678], [8.114, 6.282, 19.242], [7.446, 7.976, 22.158], [8.617, 2.696, 19.428], [1.075, 6.226, 21.867], [10.264, 3.888, 19.009], [4.865, 8.561, 19.413], [7.573, 8.187, 20.054], [1.248, 2.524, 19.114], [8.811, 4.484, 23.634], [3.607, 9.724, 21.672], [1.074, 2.727, 21.867], [2.279, 0.99, 20.11], [8.271, 2.743, 17.5], [3.304, 6.292, 18.175], [7.743, 4.458, 20.035], [1.741, 0.279, 16.569], [8.569, 9.677, 18.103], [10.106, 9.725, 23.263], [4.563, 6.44, 19.674], [0.756, 7.974, 23.684], [0.75, 0.978, 23.686], [4.856, 2.726, 23.263], [6.212, 6.459, 18.584], [0.754, 4.474, 23.684], [2.086, 4.412, 19.972], [3.563, 7.977, 23.626], [3.12, 9.711, 19.46], [10.105, 2.727, 23.261], [6.513, 9.851, 19.252], [5.406, 5.452, 15.91], [4.686, 1.319, 17.185], [6.33, 9.725, 21.864], [8.853, 6.228, 21.676], [5.096, 7.925, 16.594], [10.193, 7.104, 10.989], [0.611, 4.923, 11.981], [7.914, 0.797, 16.209], [2.905, 5.479, 15.939], [4.673, 1.975, 13.879], [10.062, 7.379, 19.195], [8.373, 5.76, 17.338], [8.154, 2.941, 12.813], [5.732, 2.37, 15.81], [0.934, 6.002, 17.154], [9.721, 7.761, 16.567], [7.832, 3.96, 15.056], [10.041, 4.079, 16.354], [6.634, 6.049, 13.769], [3.284, 7.45, 14.709]]}, "structure_after_r2SCAN": {"cell_angstrom": [10.5, 10.5, 29.0], "elements": "Si Si O O Si O O Si O Si Si Si O O O O Si Si O O O O Si O O O O O Si O Si O O O O O Si O Si O Si O O O O O O O O O Si O Si Si Si Si O Si O O O O O Si Si O O O O O O Si O O O O O O Hf O O O O O Hf O O Hf O Hf O O Hf O O O Hf Hf O Hf Hf O O Hf O O O O Hf Hf O Hf Hf Hf O O O O Hf O O O O O O O Hf O Hf Hf O O Hf O O O O Hf Hf Hf O Hf O O Sr O O Sr Ca Ca O O Sr O O Sr O Sr Sr O", "tags": "1001111011100101110100101010010110101001110001111110100011100001001110101122122121122222211111211212222112122221212111122211111121222121212111221111111111111111", "positions_angstrom": [[1.635, 4.566, 12.931], [10.06, 7.42, 6.411], [2.42, 7.739, 7.549], [6.874, 0.714, 10.92], [0.575, 8.37, 11.325], [1.126, 4.589, 14.438], [3.642, 7.798, 9.768], [6.4, 3.985, 6.957], [6.263, 3.193, 10.335], [-0.126, 10.301, 13.626], [7.375, 9.904, 13.588], [7.18, 6.887, 6.104], [9.618, 8.591, 7.462], [10.303, 9.141, 12.528], [2.889, 2.609, 8.473], [0.861, 9.344, 10.047], [1.099, 1.902, 11.973], [8.884, 3.789, 9.106], [6.654, 5.325, 6.014], [10.123, 2.392, 11.798], [2.307, 5.9, 5.753], [6.117, 7.909, 5.374], [5.364, 4.435, 10.969], [0.992, 3.598, 6.947], [3.986, 4.221, 10.155], [8.722, 7.001, 5.545], [5.698, 6.032, 10.604], [6.251, 1.048, 8.521], [8.091, 9.01, 7.827], [2.19, 3.059, 12.468], [3.432, 8.661, 8.399], [5.52, 4.151, 12.523], [0.476, 2.273, 16.828], [0.709, 1.144, 8.394], [2.929, 5.589, 12.889], [4.889, 4.062, 7.526], [9.683, 5.726, 11.418], [2.571, 5.163, 8.228], [4.986, 8.916, 5.999], [1.941, 7.878, 12.027], [1.555, 0.167, 9.409], [8.701, 5.685, 12.661], [0.806, 8.001, 5.506], [0.138, 6.085, 7.171], [6.625, 2.439, 6.376], [6.272, 0.557, 13.701], [8.42, 2.257, 9.427], [8.82, 4.91, 10.261], [1.873, 1.122, 10.715], [0.019, 3.534, 9.044], [4.918, 7.479, 10.713], [2.778, 10.134, 8.392], [7.138, 9.612, 10.69], [1.266, 2.675, 8.282], [3.678, 4.028, 8.593], [6.469, 0.862, 6.896], [5.85, 8.729, 10.347], [3.052, 7.221, 13.01], [7.58, 9.112, 12.157], [7.447, 4.266, 8.156], [7.717, 10.283, 6.84], [4.834, 8.659, 7.605], [3.55, 8.438, 5.312], [6.91, 1.834, 9.755], [1.484, 5.181, 7.002], [7.299, 7.582, 7.59], [1.056, 0.839, 13.25], [8.092, 9.439, 9.396], [7.32, 8.763, 14.733], [5.354, 0.035, 5.971], [4.511, 7.562, 12.294], [2.321, 7.546, 5.934], [2.832, 3.073, 17.816], [5.416, 3.343, 17.927], [3.2, 4.999, 23.311], [5.645, 8.493, 23.358], [7.145, 1.462, 19.72], [5.965, 6.741, 21.546], [7.082, 1.494, 21.826], [3.018, 1.589, 15.333], [3.244, 6.738, 21.35], [8.817, 0.334, 13.768], [1.941, 8.355, 19.715], [8.498, 10.241, 21.349], [7.082, 4.992, 21.832], [8.452, 8.494, 23.307], [3.198, 1.494, 23.301], [1.833, 8.49, 21.828], [5.64, 1.489, 23.351], [4.064, 3.342, 19.404], [4.477, 1.189, 19.121], [0.277, 9.882, 15.147], [9.536, 10.122, 19.222], [9.809, 1.698, 19.327], [8.446, 1.496, 23.303], [4.66, 5.098, 19.863], [1.037, 6.632, 18.73], [9.746, 6.741, 22.935], [5.755, 10.687, 17.031], [1.833, 4.993, 21.832], [4.498, 10.239, 22.93], [5.964, 3.244, 21.544], [0.718, 10.242, 21.548], [6.412, 4.433, 16.372], [3.098, 10.439, 17.185], [5.644, 4.988, 23.362], [0.739, 10.207, 18.092], [8.492, 3.247, 21.35], [4.495, 6.74, 22.938], [1.83, 1.493, 21.831], [3.243, 3.249, 21.352], [7.776, 6.759, 18.931], [7.085, 8.491, 21.832], [8.299, 3.174, 19.152], [0.714, 6.741, 21.541], [9.949, 4.332, 18.678], [4.525, 9.067, 19.171], [7.259, 8.692, 19.74], [0.899, 2.954, 18.728], [8.45, 4.999, 23.308], [3.246, 10.239, 21.346], [0.713, 3.242, 21.541], [1.974, 1.526, 19.78], [7.955, 3.143, 17.231], [3.007, 6.769, 17.89], [7.405, 4.947, 19.713], [1.45, 0.671, 16.245], [8.278, 10.154, 17.791], [9.745, 10.241, 22.937], [4.248, 6.949, 19.392], [0.395, 8.489, 23.358], [0.389, 1.493, 23.36], [4.495, 3.242, 22.937], [5.888, 7.004, 18.286], [0.393, 4.989, 23.358], [1.778, 4.876, 19.643], [3.202, 8.492, 23.3], [2.773, 10.203, 19.16], [9.744, 3.242, 22.935], [6.163, 10.337, 18.965], [5.179, 5.803, 15.632], [4.371, 1.748, 16.901], [5.969, 10.24, 21.538], [8.492, 6.744, 21.35], [4.883, 8.297, 16.278], [10.097, 7.195, 10.821], [0.617, 5.05, 11.771], [7.632, 1.202, 15.945], [2.709, 5.735, 15.796], [4.489, 2.196, 13.635], [9.731, 7.821, 18.852], [8.029, 6.136, 17.053], [8.057, 3.176, 12.671], [5.518, 2.686, 15.522], [0.64, 6.394, 16.857], [9.378, 8.132, 16.32], [7.613, 4.265, 14.801], [9.763, 4.487, 16.06], [6.615, 6.318, 13.615], [3.089, 7.671, 14.533]]}, "run_times": ["melt and quench of 2 cells with the learned potential PET-MAD, 64 runs (160 atoms): 2,532 to 5,174 s each on 4 vCPUs (AMD EPYC, Intel Xeon).", "r²SCAN relaxation, 127 runs (160 atoms): 103 to 1,049 s each on 16 vCPUs (AMD EPYC, Intel Xeon).", "HSE06 single point, 4 runs (160 atoms): 415 to 643 s each on 16 vCPUs (AMD EPYC)."]}